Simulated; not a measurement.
{"formula": "Zn2(TeO3)Br2", "space_group": "Pccn", "property": "effective masses", "method": {"name": "r²SCAN+rVV10 without spin–orbit coupling or phonons, as the bare bands' conductivity masses, averaged over each edge's carriers at 300 K", "program": "The DFT code and BoltzTraP2 26.3.1"}, "notes": ["The layers lie in the ac plane.", "A carrier's mass is the harmonic mean over directions.", "The distance to the next band is the least at one k-point, among the states within 0.1 eV of the edge.", "Spin–orbit coupling on its heavy atoms can change the masses markedly.", "Coordinates of k are in the reciprocal axes of the conventional cell.", "The remaining notes are on the crystal's structure and ground state.", "The gap in r²SCAN+rVV10 is typically 20 to 30% too narrow, by our tests.", "With spin–orbit coupling a gap in r²SCAN+rVV10 is usually too narrow, so it needn't be nearer the real one than the gap without."], "caution": "Some of these results are doubtful; see the notes after them.", "structure": {"cell": {"a": 10.487, "b": 15.97, "c": 7.647}, "sites": [["Zn", "8e", 0.0089, 0.1078, 0.1591], ["Zn", "8e", 0.2361, 0.0237, 0.3998], ["Te", "8e", 0.0286, 0.0945, 0.7104], ["Br", "8e", 0.0877, 0.2122, 0.3471], ["Br", "8e", 0.2078, 0.6287, 0.4423], ["O", "8e", 0.0575, 0.0108, 0.3065], ["O", "8e", 0.0893, 0.0778, 0.94], ["O", "8e", 0.1895, 0.0535, 0.6447]], "relaxed_in": "r²SCAN+rVV10", "starting_structure": "a measured one from the Crystallography Open Database"}, "values": {"electron_mass_mₑ": 5.2, "electron_masses_by_direction_mₑ": {"along b": 3.7, "along c": 5.4, "along a": 7.9}, "electron_mass_within_layers_mₑ": 6.4, "electron_density_of_states_mass_mₑ": 8.2, "effective_density_of_conduction_states_at_300_K_per_cm3": 5.9e+20, "conduction_bottom_at": "zone-boundary point k = (0.5, 0.5, 0)", "distance_to_the_next_conduction_band_eV": 0.0, "hole_mass_mₑ": 7.3, "hole_masses_by_direction_mₑ": {"along b": 4.0, "along a": 8.8, "along c": 20}, "hole_mass_within_layers_mₑ": 12, "hole_density_of_states_mass_mₑ": 10, "effective_density_of_valence_states_at_300_K_per_cm3": 8.5e+20, "valence_top_at": "Γ", "distance_to_the_next_valence_band_eV": 0.0}, "ground_state": {"method": "r²SCAN+rVV10", "program": "dft", "energy_above_hull_meV_per_atom": 0, "magnetic_order": "none"}, "notes_on_the_results": {"notes": ["The conduction band comes within 0.02 eV of its bottom at Γ too.", "Two bands meet at the conduction bottom, to within 5 meV.", "HSE06 puts a band edge in another valley, so the masses may differ from these.", "The remaining notes are on the crystal's structure and ground state.", "The ground state's band edges weren't searched for again with spin–orbit coupling, so its gap with that may be too wide."], "on_the_method": {"known_error": "We have no test on bands as narrow as its electrons' and holes', whose masses depend strongly on the functional, and whose real carriers often hop as small polarons."}}, "run_times": {"this_property": ["r²SCAN+rVV10 single point with band energies, 7 runs (64 atoms, 8 k-points): from 12 s (bands at 1 k-point) to 9.2 min (bands at 320 k-points) on 16 vCPUs, summing to 23 min.", "BoltzTraP2, band interpolation and Boltzmann transport (64 atoms, 24 bands, 376 irreducible k-points): 7 s on 4 vCPUs (Intel Xeon).", "Together these used 6.3 vCPU-hours."]}}